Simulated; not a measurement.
{"fragment": "SiH2I2", "formula": "SiH2I2", "covered_by": "PF3*, 5 in the cell, or 4.0 a nm²", "face": "tetragonal MoSi₂(112)", "about": "Part of a network of reactions for the thermal atomic layer deposition of MoSi2 on itself. The slab was cut from the crystal at rev-vdW-DF2's lattice (a = 3.215, c = 7.867 Å), and is 8.3 Å thick, with its lowest 57% of atoms held and Si outermost. In rev-vdW-DF2 it had the lowest surface energy of 19 endings of 9 low-index faces that aren't polar, each in its smallest cell, at chemical potentials midway between those of the film's equilibria with its two neighbouring solids. In rev-vdW-DF2's tests of this slab with Cl, CO and an adatom, a finer k-mesh than the energies' moved an energy of adsorption by up to 0.02 eV (1.8%), a wider cell (where the site was the same) by 0.03 eV (2.3%), and more held layers by 0.09 eV (7.4%), where the percentages are of those energies' mean size. Its outer atoms shift off their symmetric places, in patterns that lie within 0.02 eV a cell of one another. The film is taken to be this form of the crystal, though it may grow in another, or be amorphous.", "method": "Plane-wave PAW DFT in our DFT code. rev-vdW-DF2 made the structures and vibrations, from starts that learned potentials proposed, and r²SCAN+rVV10, optB88-vdW and RPBE are single points on those structures. optB88-vdW is close kin to rev-vdW-DF2, so their agreement shows little. RPBE has no dispersion, so it binds large fragments too weakly, to the slab and to each other. A star marks what is adsorbed. Energies are electronic, with no zero-point energy unless they say so. PET-MAD ran with D3 dispersion. The slab is Mo24Si60, with its lowest 48 atoms held, in a cell of 1.24 nm² by 30 Å, with a dipole correction. Its k-mesh is 2×2 shifted for structures and 3×3 for energies, which are extrapolated from a Gaussian smearing of 0.2 eV. Each energy had a search for lower electronic states. rev-vdW-DF2's also tested for a magnet, and the other methods have spin only where it found one. In a bond or a structure the slab's atoms are marked (s) and the layer's (l), and z is from the slab's highest atom under the layer alone. Atoms count as bonded within 1.22 times the sum of their covalent radii plus 0.1 Å, and hollows of different stacking aren't told apart. Wavenumbers are with the slab held still, so by the reduced mass the stretch of a bond to one of its atoms is too low, by up to about half where that atom is much the lighter. The layer is held still too, so the stretch of a heavy atom's bond to one of its light atoms can be several times too low. The layer's copies are spectators, and whatever the equation names is added to them. Every structure has that same count, which stay whole on the slab but are arranged anew, and its energy is taken against the layer alone, as its own search arranged it, which needn't be the lowest way. What is added can squeeze the spectators into the rest of a small cell, which can cost more than on a wide face at this coverage. Only a metal atom that is added, bare or in a complex, may bond to spectators, and not if one of its ligands is their like. Any other bond to one counts as another species, and so as another step. Whether such a layer would form, or last at a process's temperature, isn't tested here.", "the_layer_alone_in_rev-vdW-DF2": {"copies_by_their_bonds": {"P to 1 Si": 3, "P to 1 Mo and 1 Si": 2}}, "known_errors": ["Against 9 binding energies of H, O and small molecules on Ru, Rh and Ir, derived from measurements, the mean absolute error was 0.33 eV (29% of the mean size) in rev-vdW-DF2, 0.49 (43%) in r²SCAN+rVV10, 0.33 (29%) in optB88-vdW and 0.29 (25%) in RPBE. In rev-vdW-DF2, all of them were too strong. RPBE's error is mostly that of NH₃ and two alkanes, which it binds too weakly or not at all. In rev-vdW-DF2, 7 differences between them of over 0.2 eV (0.61 on average) were 25% off, and 100% had the right sign. So rev-vdW-DF2 missed our pass mark (0.2 eV and 25%, with differences under 50% off and 85% right in sign). Trends between faces are barely tested. No measured case had a halogen, a precursor or a large ligand, or was on Mo or a compound.", "That check is of clean faces. Among spectators only two values were checked, water's binding among O on Ru and CO's barrier to burning among O on Rh (with 0.44 of a layer, against the measured 0.5), and the mean absolute error was 0.18 eV (20% of the mean size) in rev-vdW-DF2, 0.33 (37%) in r²SCAN+rVV10, 0.18 (21%) in optB88-vdW and 0.27 (30%) in RPBE. These are too few for a pass.", "A lower arrangement may exist. A fragment that is no step's reactant has seldom had such a start.", "Of 161 random states and tops on covered faces, a search twice as long from another seed found one lower by over 0.1 eV for 29 (18%), by 1.12 eV at most, and only a higher one for 25. It found one for 1 of the 2 that had none.", "In 14 random cases with no spin in the narrower cells, VASP's r²SCAN+rVV10 gave the saddles' heights over their two ends within 0.008 eV of this program's on average (1.0% of their mean size), and 0.04 eV at worst."], "search": "The learned potential PET-MAD relaxed 56 starts, and then 32 changes to the lowest. The starts brought the free molecule down onto the layer or into a hole in it, or took its poses from the clean face, so a lower form may lie behind a barrier. Some were set aside, as a spectator rose out of contact with the slab (12 starts); a spectator broke up (6 starts); two spectators came within bonding distance (2 starts). Another learned potential relaxed the lowest again. DFT relaxed 7 of the proposed structures.", "reaction": "SiH2I2(g) → SiH2I2*", "its_energy_eV": {"covered": {"rev-vdW-DF2": -0.58, "r²SCAN+rVV10": -0.62, "optB88-vdW": -0.75, "RPBE": 0.23, "range": "0.98 eV, 180% of their mean size (0.17 eV without RPBE)", "signs": "differ, but only by RPBE's"}, "clean": {"rev-vdW-DF2": -0.64, "r²SCAN+rVV10": -0.65, "optB88-vdW": -0.71, "RPBE": 0.17}}, "rise_from_the_clean_face_eV": {"rev-vdW-DF2": 0.05, "r²SCAN+rVV10": 0.03, "optB88-vdW": -0.04, "RPBE": 0.05, "range": "0.09 eV, of values near zero (0.09 eV without RPBE)", "signs": "differ"}, "in_rev-vdW-DF2": {"bonded": "I to 1 Si", "bonded_on_the_clean_face": "no bond to the slab", "bonds_to_the_slab_Å": {"I5–Si(s)": [3.13]}, "own_bonds_Å": {"I1–Si2": 2.44, "Si2–H3": 1.48, "Si2–H4": 1.49, "Si2–I5": 2.5}, "bader_charge_e": 0.16, "bader_charges_e": {"I1": -0.48, "Si2": 2.26, "H3": -0.6, "H4": -0.61, "I5": -0.4}, "work_function_eV": {"the_layer_alone": 5.22, "with_it": 4.65}, "wavenumbers_cm-1": "13 15 22 36 40 71 80 298 368 466 626 742 891 2182 2222", "to_the_nearest_spectators_Å": ["H3–F(l) 2.56", "I5–F(l) 3.42", "I1–F(l) 3.67"], "structure_Å": "I1 0.00 0.00 5.18; Si2 1.22 2.03 4.60; H3 2.56 1.69 4.07; H4 1.27 2.94 5.77; I5 0.02 3.31 2.82; Si(s) 0.78 3.04 -0.20; F(l) 3.45 2.07 1.70; F(l) -2.74 1.28 2.70; F(l) 0.26 -1.14 1.71"}, "notes": ["SiH2I2* is bound differently on the clean face (no bond to the slab), so the two faces' values are of unlike states."], "doubts": ["Some of these results are doubtful; see the notes after them."], "notes_on_the_results": {"doubts": ["SiH2I2*, with the layer, moves an atom of the slab by about 1.22 Å, so it doesn't simply lie on the face as that was cut.", "In rev-vdW-DF2 1 of 7 starts of SiH2I2* didn't stay as they were. The lowest of those bonded to a spectator, or changed or pushed off one, 0.58 eV above the given state."]}, "run_times": ["a search for a fragment's layers with the learned potential PET-MAD (112 atoms): 2,084 s on 16 vCPUs (AMD EPYC).", "anneals by molecular dynamics, and relaxations with a learned potential, and not DFT (104 atoms): 115 s on one shared H100.", "relaxations with a learned potential, and not DFT, 2 runs (104 to 109 atoms): 1 to 2 s each on one shared H100.", "rev-vdW-DF2 relaxation of a slab in our DFT code, 12 runs (104 to 109 atoms): 127 to 1,794 s each on 16 vCPUs (AMD EPYC, Intel Xeon).", "rev-vdW-DF2 single point on a slab in our DFT code, with a search for lower electronic states, 6 runs (104 to 109 atoms): 24 to 900 s each on 16 vCPUs (AMD EPYC, Intel Xeon).", "a search for a fragment's poses with the learned potential PET-MAD (89 atoms): 543 s on 16 vCPUs (AMD EPYC).", "a search for a fragment's poses among spectators with the learned potential PET-MAD (109 atoms): 505 s on 16 vCPUs (AMD EPYC).", "r²SCAN+rVV10 single point on a slab in our DFT code, with a search for lower electronic states, 3 runs (104 to 109 atoms): 157 to 257 s each on 16 vCPUs (AMD EPYC, Intel Xeon).", "optB88-vdW single point on a slab in our DFT code, with a search for lower electronic states, 3 runs (104 to 109 atoms): 56 to 78 s each on 16 vCPUs (AMD EPYC, Intel Xeon).", "RPBE single point on a slab in our DFT code, with a search for lower electronic states, 3 runs (104 to 109 atoms): 42 to 144 s each on 16 vCPUs (AMD EPYC, Intel Xeon).", "rev-vdW-DF2 force constants of an adsorbate by finite differences in our DFT code (109 atoms): 471 s on 16 vCPUs (AMD EPYC)."]}